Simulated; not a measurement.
{"formula": "Sr5(PO4)3Cl", "space_group": "P6_3/m", "property": "band gap under pressure", "method": {"name": "r²SCAN, from cells of slightly less and more volume with the shape and atoms relaxed, at 0 K", "program": "dft", "known_error": "In our tests of r²SCAN on nine mostly stiff crystals without moments, the gap's dE/d ln V was on average 1.0 eV from the measured one and its dE/dP 7 meV per GPa, though a soft crystal's error per GPa can be many times that."}, "notes": ["The remaining notes are on the crystal's structure and ground state.", "The gap in r²SCAN is typically 20 to 30% too narrow, by our tests."], "values": {"gap_slope_with_pressure_meV_per_GPa": 66.0, "gap_slope_with_log_volume_eV": -4.91, "least_direct_gap_slope_with_log_volume_eV": -4.98, "hydrostatic_bulk_modulus_GPa": 74.4}, "structure": {"cell": {"a": 9.898, "c": 7.191}, "sites": [["Sr", "4f", "1/3", "2/3", 0.0012], ["Sr", "6h", 0.008, 0.2572, 0.25], ["P", "6h", 0.4073, 0.3721, 0.25], ["O", "6h", 0.1435, 0.6622, 0.25], ["O", "6h", 0.533, 0.1209, 0.25], ["O", "12i", 0.0894, 0.3561, 0.5763], ["Cl", "2b", 0, 0, 0]], "relaxed_in": "r²SCAN", "starting_structure": "a measured one from the Crystallography Open Database"}, "ground_state": {"method": "r²SCAN", "program": "dft", "energy_above_hull_meV_per_atom": 0, "band_gap_eV": 5.94, "magnetic_order": "none"}, "notes_on_the_results": {"notes": ["With 2% less and more volume (steps of 0.02 in ln V), and the shape and atoms relaxed, the pressure changes by +1.58 and −1.40 GPa, which is a bulk modulus of 74.4 GPa. Each 1% of volume changes a by 0.41% and c by 0.18%.", "The r²SCAN gap changes by +97 meV when squeezed and by −99 meV when stretched, so dE/d ln V is −4.91 eV and dE/dP is 66.0 meV per GPa.", "The least direct gap changes by +99 meV when squeezed and by −100 meV when stretched, so its dE/d ln V is −4.98 eV and its dE/dP is 66.9 meV per GPa."]}, "run_times": {"this_property": ["r²SCAN relaxation in a fixed cell, 7 runs (42 atoms, 96 k-points): from 17 s (1 step) to 51 s (5 steps) on 16 vCPUs (AMD EPYC), summing to 3.6 min.", "r²SCAN single point with band energies, 3 runs (42 atoms, 36 k-points, bands at 21 k-points): 15 to 18 s each on 16 vCPUs (AMD EPYC), summing to 50 s.", "Together these used 71 vCPU-minutes."]}}